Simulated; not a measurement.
{"formula": "Ba2LaNpS6", "space_group": "P2_1/c", "property": "altermagnetism and spin splitting", "method": {"name": "r²SCAN+rVV10", "program": "dft", "known_error": "Its classing of a given order agreed with a second analysis for all 137 antiferromagnets in our tests, so it is as sure as the calculated order and structure."}, "notes": ["In the calculated order, spins are opposed in all of the Np–Np pairs at 7.26 Å and in none at 7.37 Å. The real crystal's pattern can be another.", "The values leave out spin–orbit coupling.", "The remaining notes are on the crystal's structure and ground state.", "A partly filled 5f shell has several states in r²SCAN, and a calculation can end in one that is up to 0.1 eV per atom above the lowest, with another gap and another ranking of the magnetic orders.", "The moments on neptunium are the spins alone, without the orbital moment, which opposes the spin and is usually as large or larger. The real moments on neptunium, and their order, may be quite different, or they may vanish.", "r²SCAN puts the filled 5f levels of neptunium too high and the empty ones too low, so the real gap may be much wider than r²SCAN's.", "r²SCAN+rVV10 can choose the wrong magnetic order, or give one to a crystal that really has none."], "values": {"is_altermagnet": false, "largest_spin_moment_within_a_sphere_μB": 2.32, "best_other_order_less_best_altermagnet_meV_per_magnetic_atom": -4.9}, "structure": {"cell": {"a": 7.263, "b": 7.569, "c": 12.639, "beta": 124.58}, "sites": [["Ba", "4e", 0.2698, 0.0661, 0.7506], ["La", "2a", 0, 0, 0], ["Np", "2d", 0.5, 0, 0.5], ["S", "4e", 0.1632, 0.0278, 0.2619], ["S", "4e", 0.2584, 0.6886, 0.049], ["S", "4e", 0.3656, 0.2121, 0.0528]], "relaxed_in": "r²SCAN+rVV10", "starting_structure": "a calculated one from the Alexandria database"}, "ground_state": {"method": "r²SCAN+rVV10", "program": "dft", "energy_above_hull_meV_per_atom": 77, "magnetic_order": "antiferromagnetic"}, "notes_on_the_results": {"notes": ["It isn't an altermagnet, since a translation takes one spin's atoms to the other's, which makes the two spins' bands the same at every k-point. Of the orders that were searched, the best altermagnet lies 4.9 meV per Np higher. That compares the best order of each sort on the structure and k-points of the search's rougher runs, and so leaves out what each gains by relaxing."]}}